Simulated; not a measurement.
{"formula": "Cs4NaCr3Br12", "space_group": "Im-3m", "property": "orbital make-up of the electronic states", "method": {"name": "r²SCAN+U+rVV10 (U = 1 eV on Cr), with Löwdin's projections of the states", "program": "our DFT code", "known_error": "In our tests on eleven compounds of Cr to Ni, VASP's U, which acts on other orbitals than our DFT code's, gave the d states 1 to 9 points more of the valence edge, in one made the lowest empty state another band's, and moved the d states' centre up by up to 0.4 eV and the anion's p down by up to 0.6 in the five where those were compared, while another choice of orbitals often changes a share by 10 to 60% of itself."}, "notes": ["Our DFT code projects the states on free atoms' orbitals, made orthogonal by Löwdin's method, and our own script averages over energy, so counts and shares are approximate.", "A shell's centre is the mean energy of the middle 80% of its filled states, over all its element's atoms, and its marks are the means around their 10% and 90% points. Its count includes its share of the bonds, so a formally empty shell has one too.", "Energies are from the Fermi level, and states are counted down to −17 eV. A shell may have gaps between its marks, so its centre is a mean and needn't be a level. Weight in a distant band can pull a mark far out, and the centre too.", "The U lowers the filled states of the shell that it acts on and raises the empty ones, so these figures depend on its size.", "Densities of states are of both spins, and are converged to about 5%, except beside narrow peaks and in dips. Those at the Fermi level are averaged over about 0.1 eV, so beside a steep edge they take in its tail.", "The empty d shell of Cs isn't projected on, though those of Ca, Sr and Ba are. So the other atoms' figures take in part of that weight, and can read up to about a fifth higher than they would beside one of those three.", "The rest of the states lies in shells that aren't named, such as most elements' outer s, or in no orbital, as between the atoms. Most metals' empty p shells aren't projected on, so their neighbours' counts and shares take in part of that weight.", "These states are calculated without spin–orbit coupling, which would split Br 4p and Cs 5p.", "The remaining notes are on the crystal's structure and ground state.", "r²SCAN+U+rVV10 can choose the wrong magnetic order, or give one to a crystal that really has none."], "caution": "The crystal's structure or ground state is in some doubt; see the notes after the results.", "values": {"filled_shells": {"Cs 5p": {"electrons_per_atom": 6.0, "centre_eV": -7.77, "lower_mark_eV": -7.9, "upper_mark_eV": -7.6}, "Cr 3d": {"electrons_per_atom": 4.6, "centre_eV": -2.59, "lower_mark_eV": -4.1, "upper_mark_eV": -1.0}, "Br 4p": {"electrons_per_atom": 5.6, "centre_eV": -2.78, "lower_mark_eV": -4.4, "upper_mark_eV": -1.6}}, "states_at_the_fermi_level_per_eV_per_atom": 0.076, "mean_states_per_eV_per_atom_in_ranges_from_the_fermi_level": {"−1.5 to 0 eV": 0.28, "−0.3 to 0 eV": 0.094, "0 to 0.3 eV": 0.062, "0 to 1.5 eV": 0.12}, "shares_at_the_fermi_level_percent": {"Cr 3d": 62, "Br 4p": 30, "the rest": 8}, "states_at_the_fermi_level_per_eV_per_atom_of_its_element": {"Cr 3d": 0.32, "Br 4p": 0.039}}, "structure": {"cell": {"a": 10.689}, "sites": [["Cs", "8c", 0.25, 0.25, 0.25], ["Na", "2a", 0, 0, 0], ["Cr", "6b", 0, 0.5, 0.5], ["Br", "12d", 0.25, 0, 0.5], ["Br", "12e", 0.266, 0, 0]], "relaxed_in": "r²SCAN+U+rVV10 (U = 1 eV on Cr)", "starting_structure": "a calculated one from the Alexandria database"}, "ground_state": {"method": "r²SCAN+U+rVV10", "program": "our DFT code", "energy_above_hull_meV_per_atom": 5, "magnetic_order": "ferromagnetic"}, "notes_on_the_results": {"notes": ["Within 1.5 eV of the Fermi level the density of states, per eV and atom and averaged over about 0.1 eV, is highest (1.84) at the lower end of that range. Within 1.5 eV of the Fermi level it is lowest (0.029) at −1.15 eV.", "The remaining notes are on the crystal's structure and ground state.", "The gap depends on the magnetic order: on the k-points of the final runs in r²SCAN+U+rVV10, an order with opposed spins at +16.0 meV per Cr has a gap of about 0.3 eV, where the given order has none.", "The Cr ions lie on a symmetry axis and, by a rough count from the net moment, may have their d level partly filled, and no run started from a Jahn–Teller distortion that alternates from ion to ion. So r²SCAN+U+rVV10 could have missed a gap that needs such a distortion, or an order of the orbitals or charges.", "The electrons with a U may settle in several states, and this is the lowest that a search found in this cell.", "The crystal comes out as a metal with its U, which suits insulators: a U favours moments, and an order of charges or orbitals that would open a gap can be missed."]}, "run_times": {"this_property": ["Our DFT code, r²SCAN+U+rVV10 single point with density of states (20 atoms, 5×5×5 k-mesh, 9×9×9 k-mesh for the density of states, spin-polarised): 93 s on 16 vCPUs (Intel Xeon)."]}}